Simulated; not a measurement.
{"material": "amorphous SiO₂/largely crystalline HfO₂ with an oxide layer of 75% Eu and 25% Rb", "family": "dipole layers between amorphous silica and largely crystalline hafnia", "design": {"dopant": "Rb", "codopant": "Eu", "share": 75}, "added_cations_1e14_per_cm2": {"Eu": 5.44, "Rb": 1.81}, "method": "Learned potentials made this structure. NEP89 quenched the two films, and PET-MAD relaxed them, and then, with every mass set to 25 u, melted the middle of the stack at 5000 K, held it at 3200 K for 4.5 ps, cooled it to 1400 K in 9 ps and then to 100 K, and relaxed it. r²SCAN in VASP at 420 eV (PAW, Γ point, dipole correction) then relaxed it for up to 12 steps, towards 0.12 eV/Å. Atoms tagged 0 stayed where the potentials put them, and those tagged 2 moved as one body. A threshold shift is the vacuum step of a blank, which is the same stack with a layer of HfO₂, less this stack's. The learned potential is poor for open 4f shells, so it melted Y in place of Eu, and only the DFT relaxation tells the two apart. There Eu is trivalent, with its 4f electrons held in the core, so their levels are left out of the gap. Our DFT code has no PAW file of Eu, Gd or Yb with 4f in the core, so VASP calculated these cells. The undoped ones are our DFT code's.", "check_against_measurements": "This method missed its check: for six elements, differences between mean shifts were 0.32 V off, where 0.25 was allowed and predicting no change gives 0.44. That supports a large change's direction, and not its size. The other quantities are unchecked. No measured shift was compared for Eu. No measured shift was compared for Rb.", "limits": "There is no silicon channel, gate metal or fixed charge, and the layer was put at the interface by hand. The potentials have no explicit long-range electrostatics. PET-MAD's energies favour large dipoles more than r²SCAN's do, so it probably exaggerates differences between layers. The slab's free faces can set its gap. The melt's height is fixed by an assumed volume for each oxide, which the added thickness mostly repeats.", "note": "This is one small glass. Its step scatters from glass to glass by 0.6 to 1.2 V, depending on the layer, so only the mean of many is a prediction. A state's shares are of its weight inside VASP's PAW spheres, and another division would give other shares.", "zero_of_the_shifts": "The blank only adds HfO₂ to HfO₂, which should shift nothing, yet its vacuum step lies 0.26 ± 0.05 V from that of the stack with no layer, for an unknown cause. So the zero of these shifts is unsure by about that much, and those from the blank were mostly more negative than the measured ones.", "threshold_shift_of_all_cells_V": {"mean": -0.809, "standard_error": 0.083, "cells": 127, "mean_from_the_stack_with_no_layer": -0.547}, "r2SCAN": {"vacuum_step_hafnia_less_silica_eV": -1.067, "slab_gap_eV": 4.097, "highest_filled_state_shares": {"O": 0.93, "Si": 0.0, "Hf": 0.05, "Eu": 0.02, "Rb": 0.0}, "lowest_empty_state_shares": {"O": 0.14, "Si": 0.0, "Hf": 0.83, "Eu": 0.03, "Rb": 0.0}, "threshold_shift_V": -0.932, "largest_force_left_eV_per_angstrom": 0.112, "dopants": {"Eu": {"effective_coordination_number": 5.53, "oxygen_bond_angstrom": 2.308, "share_of_its_oxygens_on_Si": 0.46, "share_of_its_oxygens_on_Hf": 0.62}, "Rb": {"effective_coordination_number": 8.59, "oxygen_bond_angstrom": 3.09, "share_of_its_oxygens_on_Si": 0.76, "share_of_its_oxygens_on_Hf": 0.29}}, "Si_O_Si_bridges": 43, "oxygens_on_one_Si": 10, "O_O_bonds": 0}, "HSE06_on_that_structure": {"slab_gap_eV": 5.204}, "structure_from_the_learned_potentials": {"cell_angstrom": [10.5, 10.5, 29.0], "elements": "O O O O Si O O Si O O O Si O O Si O O Si O O O O O O O O O O Si O Si O Si O O Si O Si O O O O Si O Si O O Si O O Si Si Si O O Si O O O O O Si Si O Si Si O Si Si Si O O O O O O O O O O O Hf Hf O Hf Hf O O O O O O O O O O O O O Hf O Hf O Hf O O O Hf O O O O Hf O O O O O Hf O Hf O Hf Hf Hf Hf Hf Hf Hf Hf O O O Hf Hf O O Hf O O O Hf O Hf Eu O O O Eu O Eu Rb Eu O O O O Eu O Rb O Eu", "tags": "101111010100111100110011010010011000100010010101010101110000000101001001112111112221212111222121222222121211122211112212112111112122122222221112111111111111111111", "positions_angstrom": [[0.874, 1.77, 9.882], [8.316, 8.392, 5.334], [4.446, 1.162, 12.753], [2.183, 8.26, 13.793], [2.049, 9.456, 14.872], [8.609, 5.256, 12.668], [6.318, 6.711, 5.155], [4.125, 2.282, 11.639], [1.421, 1.264, 5.409], [6.332, 0.184, 10.37], [6.534, 1.057, 5.834], [5.37, 5.598, 5.847], [4.044, 9.446, 10.091], [4.332, 5.249, 9.576], [8.696, 8.456, 12.834], [10.165, 2.69, 12.079], [9.181, 1.003, 5.475], [1.27, 0.757, 8.706], [8.168, 9.941, 12.283], [8.815, 1.15, 10.412], [0.269, 9.429, 5.61], [5.67, 9.144, 5.642], [7.753, 7.505, 11.88], [3.068, 7.469, 8.802], [2.613, 5.385, 7.45], [6.684, 5.451, 10.752], [7.86, 4.992, 8.011], [8.038, 2.604, 7.192], [5.135, 5.032, 10.997], [3.978, 0.631, 5.61], [2.709, 4.539, 6.066], [9.136, 6.055, 10.084], [2.63, 8.649, 9.829], [3.137, 3.019, 6.363], [5.168, 0.045, 7.907], [8.206, 8.943, 8.234], [1.513, 9.74, 9.344], [0.126, 0.5, 5.993], [1.202, 4.577, 5.474], [2.591, 0.856, 7.779], [5.265, 3.44, 11.39], [9.595, 8.329, 7.655], [6.825, 8.054, 5.916], [4.466, 5.832, 12.216], [2.78, 1.459, 6.278], [4.093, 1.539, 10.125], [8.992, 4.563, 5.672], [8.072, 6.013, 11.332], [10.44, 6.802, 5.681], [2.897, 3.112, 12.404], [10.389, 5.257, 6.154], [1.297, 7.554, 12.58], [3.793, 6.082, 8.291], [10.288, 8.182, 12.54], [9.456, 3.554, 9.64], [7.896, 10.374, 10.714], [3.939, 5.173, 5.178], [8.042, 10.459, 7.668], [7.034, 8.044, 7.545], [0.086, 0.824, 7.605], [4.993, 6.322, 7.247], [9.786, 8.22, 6.04], [7.77, 4.099, 6.662], [8.285, 9.075, 9.818], [9.235, 4.966, 8.881], [4.898, 0.231, 9.545], [6.305, 4.276, 6.003], [5.329, 0.082, 6.284], [9.964, 2.313, 10.546], [7.97, 1.132, 6.557], [10.423, 5.112, 7.789], [2.092, 7.97, 11.215], [1.642, 9.093, 16.401], [9.958, 3.621, 20.233], [5.795, 7.126, 23.791], [1.64, 7.229, 19.122], [4.924, 3.711, 20.246], [5.033, 0.704, 17.547], [3.503, 10.171, 15.169], [8.172, 6.018, 16.862], [8.558, 1.874, 22.028], [1.838, 8.871, 23.417], [4.424, 0.123, 22.318], [3.958, 3.001, 17.888], [9.672, 3.624, 22.318], [6.246, 5.312, 19.782], [5.836, 5.369, 21.835], [5.264, 5.54, 18.06], [8.273, 0.271, 15.885], [6.933, 7.228, 19.74], [8.237, 7.12, 23.843], [2.986, 0.122, 23.842], [3.309, 5.373, 22.029], [5.627, 5.366, 14.991], [0.545, 7.124, 23.789], [3.144, 5.354, 16.548], [5.795, 3.622, 23.792], [0.588, 8.87, 21.832], [2.986, 3.622, 23.845], [1.837, 5.372, 23.417], [8.237, 0.122, 23.841], [7.09, 8.871, 23.418], [0.157, 4.436, 17.736], [1.838, 1.87, 23.417], [1.922, 1.516, 16.816], [0.586, 5.373, 21.831], [9.192, 1.91, 17.776], [0.535, 5.356, 19.643], [2.008, 10.178, 18.956], [3.309, 1.873, 22.028], [8.56, 8.871, 22.028], [8.557, 5.373, 22.027], [5.181, 4.105, 16.53], [6.983, 1.603, 19.272], [8.964, 4.153, 15.136], [4.123, 8.471, 18.021], [8.236, 3.624, 23.845], [5.836, 1.864, 21.835], [2.093, 3.62, 17.065], [0.585, 1.863, 21.833], [3.39, 6.468, 18.371], [9.809, 7.058, 20.02], [7.088, 1.87, 23.419], [5.504, 8.75, 19.569], [3.186, 10.267, 17.354], [0.632, 8.979, 19.612], [8.937, 1.948, 19.745], [8.7, 4.065, 17.142], [4.423, 3.623, 22.321], [5.0, 1.914, 19.399], [2.986, 7.122, 23.842], [5.837, 8.87, 21.835], [6.96, 9.443, 18.29], [9.674, 0.123, 22.316], [7.089, 5.372, 23.419], [3.309, 8.872, 22.028], [0.546, 3.624, 23.787], [4.424, 7.124, 22.318], [5.796, 0.123, 23.791], [0.545, 0.122, 23.789], [9.724, 0.188, 20.201], [7.093, 0.815, 17.296], [6.839, 2.923, 16.708], [9.674, 7.123, 22.316], [2.795, 1.715, 14.254], [1.546, 3.648, 15.004], [9.968, 9.163, 18.015], [2.331, 4.776, 19.024], [3.438, 4.968, 13.917], [1.023, 0.137, 14.433], [8.391, 7.712, 18.242], [5.014, 8.824, 12.751], [7.679, 5.99, 14.678], [8.302, 8.067, 14.332], [1.354, 5.982, 12.989], [4.619, 0.069, 20.163], [4.137, 3.159, 15.125], [10.38, 0.248, 16.498], [4.438, 6.988, 20.147], [7.215, 2.035, 13.588], [7.75, 4.288, 19.011], [10.494, 4.228, 13.489]]}, "structure_after_r2SCAN": {"cell_angstrom": [10.5, 10.5, 29.0], "elements": "O O O O Si O O Si O O O Si O O Si O O Si O O O O O O O O O O Si O Si O Si O O Si O Si O O O O Si O Si O O Si O O Si Si Si O O Si O O O O O Si Si O Si Si O Si Si Si O O O O O O O O O O O Hf Hf O Hf Hf O O O O O O O O O O O O O Hf O Hf O Hf O O O Hf O O O O Hf O O O O O Hf O Hf O Hf Hf Hf Hf Hf Hf Hf Hf O O O Hf Hf O O Hf O O O Hf O Hf Eu O O O Eu O Eu Rb Eu O O O O Eu O Rb O Eu", "tags": "101111010100111100110011010010011000100010010101010101110000000101001001112111112221212111222121222222121211122211112212112111112122122222221112111111111111111111", "positions_angstrom": [[0.892, 1.792, 9.86], [8.316, 8.392, 5.334], [4.48, 1.333, 12.553], [2.212, 8.262, 13.659], [2.072, 9.552, 14.632], [8.475, 5.138, 12.386], [6.318, 6.711, 5.155], [4.181, 2.477, 11.459], [1.421, 1.264, 5.409], [6.322, 0.244, 10.349], [6.534, 1.057, 5.834], [5.37, 5.598, 5.847], [4.001, 9.588, 10.074], [4.259, 5.204, 9.54], [8.778, 8.611, 12.814], [10.139, 2.501, 12.076], [9.181, 1.003, 5.475], [1.27, 0.757, 8.706], [8.167, 10.029, 12.22], [8.814, 1.152, 10.251], [0.269, 9.429, 5.61], [5.67, 9.144, 5.642], [7.819, 7.519, 12.006], [3.149, 7.525, 8.747], [2.613, 5.385, 7.45], [6.631, 5.751, 10.503], [7.86, 4.992, 8.011], [8.038, 2.604, 7.192], [5.156, 5.196, 10.9], [3.978, 0.631, 5.61], [2.709, 4.539, 6.066], [9.142, 6.168, 9.98], [2.662, 8.701, 9.748], [3.137, 3.019, 6.363], [5.168, 0.045, 7.907], [8.206, 8.943, 8.234], [1.487, 9.736, 9.295], [0.126, 0.5, 5.993], [1.202, 4.577, 5.474], [2.591, 0.856, 7.779], [5.369, 3.622, 11.331], [9.595, 8.329, 7.655], [6.825, 8.054, 5.916], [4.515, 6.077, 12.061], [2.78, 1.459, 6.278], [4.189, 1.727, 9.956], [8.992, 4.563, 5.672], [8.039, 6.118, 11.18], [10.44, 6.802, 5.681], [2.898, 3.292, 12.106], [10.389, 5.257, 6.154], [1.29, 7.65, 12.424], [3.793, 6.082, 8.291], [10.325, 8.358, 12.37], [9.479, 3.612, 9.724], [7.881, 10.416, 10.65], [3.939, 5.173, 5.178], [8.042, 10.459, 7.668], [7.034, 8.044, 7.545], [0.086, 0.824, 7.605], [4.993, 6.322, 7.247], [9.786, 8.22, 6.04], [7.77, 4.099, 6.662], [8.228, 9.059, 9.822], [9.235, 4.966, 8.881], [4.904, 0.324, 9.508], [6.305, 4.276, 6.003], [5.329, 0.082, 6.284], [9.965, 2.279, 10.515], [7.97, 1.132, 6.557], [10.423, 5.112, 7.789], [2.125, 8.007, 11.099], [1.659, 9.26, 16.166], [9.949, 3.888, 19.823], [5.787, 7.407, 23.358], [1.614, 7.483, 18.73], [4.939, 3.979, 19.848], [4.995, 0.979, 17.185], [3.516, 10.294, 14.894], [8.076, 6.13, 16.538], [8.55, 2.156, 21.596], [1.83, 9.152, 22.985], [4.416, 0.404, 21.885], [3.92, 3.247, 17.58], [9.664, 3.906, 21.885], [6.245, 5.557, 19.392], [5.828, 5.65, 21.402], [5.226, 5.788, 17.71], [8.169, 0.534, 15.48], [6.904, 7.474, 19.319], [8.229, 7.402, 23.411], [2.977, 0.403, 23.409], [3.301, 5.654, 21.597], [5.542, 5.636, 14.764], [0.536, 7.405, 23.357], [3.096, 5.568, 16.233], [5.787, 3.903, 23.36], [0.58, 9.152, 21.4], [2.978, 3.903, 23.412], [1.829, 5.653, 22.984], [8.229, 0.403, 23.409], [7.082, 9.152, 22.986], [0.129, 4.677, 17.377], [1.83, 2.151, 22.985], [1.94, 1.728, 16.47], [0.578, 5.654, 21.398], [9.15, 2.15, 17.403], [0.515, 5.634, 19.251], [2.002, 10.423, 18.644], [3.3, 2.155, 21.596], [8.552, 9.153, 21.596], [8.549, 5.654, 21.595], [5.149, 4.317, 16.248], [6.962, 1.805, 18.906], [8.917, 4.27, 14.859], [4.128, 8.703, 17.653], [8.228, 3.905, 23.412], [5.828, 2.145, 21.403], [2.062, 3.847, 16.795], [0.577, 2.144, 21.401], [3.368, 6.732, 18.015], [9.788, 7.33, 19.618], [7.08, 2.152, 22.987], [5.5, 8.997, 19.188], [3.178, 10.49, 17.056], [0.608, 9.228, 19.228], [8.893, 2.223, 19.368], [8.671, 4.243, 16.827], [4.415, 3.904, 21.889], [5.0, 2.162, 19.053], [2.978, 7.403, 23.41], [5.828, 9.151, 21.402], [6.899, 9.7, 17.883], [9.666, 0.404, 21.883], [7.081, 5.653, 22.987], [3.3, 9.153, 21.595], [0.537, 3.905, 23.354], [4.416, 7.405, 21.886], [5.788, 0.404, 23.358], [0.537, 0.404, 23.357], [9.7, 0.465, 19.793], [7.039, 1.066, 16.929], [6.792, 3.152, 16.388], [9.666, 7.404, 21.883], [2.758, 1.883, 13.998], [1.523, 3.828, 14.779], [9.965, 9.436, 17.636], [2.308, 5.041, 18.682], [3.369, 5.247, 13.764], [1.039, 0.183, 14.093], [8.356, 7.972, 17.755], [5.074, 9.02, 12.712], [7.614, 6.151, 14.344], [8.505, 8.262, 14.344], [1.255, 6.079, 12.757], [4.604, 0.314, 19.758], [4.139, 3.38, 14.838], [10.333, 0.482, 16.097], [4.415, 7.26, 19.758], [7.204, 2.252, 13.306], [7.7, 4.42, 18.705], [10.456, 4.286, 13.238]]}, "run_times": ["melt and quench of 2 cells with the learned potential PET-MAD, 64 runs (162 atoms): 2,958 to 5,435 s each on 4 vCPUs (AMD EPYC, Intel Xeon).", "r²SCAN relaxation in VASP, 127 runs (162 atoms): 1,085 to 6,194 s each on 16 vCPUs (AMD EPYC, Intel Xeon).", "HSE06 single point in VASP, 4 runs (162 atoms): 1,265 to 1,934 s each on 16 vCPUs (AMD EPYC, Intel Xeon)."]}